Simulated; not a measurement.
{"formula": "La2N2Te", "space_group": "C2/c", "property": "large polarons", "method": {"name": "r²SCAN, by Fröhlich's model and Feynman's solution of it, from the band masses, the Born charges and the vibrations at Γ", "program": "dft", "known_error": "In our tests on six simple semiconductors and halides, the electrons' coupling lay within 20% of the value that follows from measurements in five (listed by Devreese, arXiv:cond-mat/0004497) and was half of it in CuCl (whose measured phonon we took from memory), and holes, edges of d or f bands and compounds of Pb, Bi or Po weren't tested."}, "notes": ["Spin–orbit coupling is left out. Where an edge is made of the levels of Te, other than s levels, it can change that carrier's mass severalfold, and the other values change with the mass.", "Masses are in electron masses, at the polar phonons' energy from each band edge, and α is the Fröhlich coupling. The model leaves out short-range forces, which can trap a carrier whatever its α.", "Here k is in the reciprocal vectors of the cell that is given."], "caution": "Some of these results are doubtful; see the notes after them.", "values": {"electron_frohlich_coupling": 0.912, "electron_polaron_binding_meV": 33, "electron_polaron_mass_m_e": 0.55, "hole_frohlich_coupling": 1.37, "hole_polaron_binding_meV": 50, "hole_polaron_mass_m_e": 0.96, "mean_longitudinal_polar_phonon_meV": 36}, "structure": {"cell": {"a": 14.882, "b": 4.364, "c": 6.896, "beta": 100.18}, "sites": [["La", "8f", 0.1545, 0.2212, 0.1512], ["N", "8f", 0.2258, 0.3705, 0.5306], ["Te", "4e", 0, 0.7254, 0.25]], "relaxed_in": "r²SCAN", "starting_structure": "a calculated one from the Alexandria database"}, "ground_state": {"method": "r²SCAN", "program": "dft", "energy_above_hull_meV_per_atom": 32, "magnetic_order": "none"}, "notes_on_the_results": {"notes": ["ε∞ is 9.34 and ε₀ is 25.0, and 1/ε∞ − 1/ε₀, as a mean over directions, is 0.0664. The longitudinal polar modes that screen most lie between 18 and 60 meV. One mean stands for them only roughly.", "Electrons, at the zone-boundary point k = (1, 0, 0): the conductivity mass is 0.47, and α uses ⟨√m⟩² = 0.47. Summed over the polar modes, α is 0.91, and with a mean phonon of 36 meV the length √(ħ/2mω) is 15.1 Å. The polaron is bound by 33.0 meV, and its mass is 0.55. Another valley at a point near k = (0, 0.54, 0), 0.14 eV further from the gap, is left out.", "Holes, at a point near k = (1, 0.44, 0): the conductivity mass is 0.67, and α uses ⟨√m⟩² = 1.1. Summed over the polar modes, α is 1.37, and with a mean phonon of 36 meV the length √(ħ/2mω) is 9.7 Å. The polaron is bound by 50.5 meV, and its mass is 0.96. With the band's anisotropy, the coupling adds to the polaron's mass, to first order, as α = 1.97 would in a round band. By direction and band, the masses run from about 0.35 to 12 or more, so one mass stands for them only roughly. At 0.48 Å⁻¹ from this edge the band is still within 0.04 eV of it, so these carriers' values are rough.", "Each band within 0.12 eV of an edge is calculated out to 0.4 Å⁻¹ from it, and interpolated smoothly between the calculated directions. The conductivity mass is from the carriers' mean squared speed in those bands, by Boltzmann's weights. Their kT is set to two fifths of the phonons' energy, so that a parabolic band's current would be carried at that energy.", "For the coupling and the range of masses, a band is taken as a parabola in each direction, which understates α and the polaron's mass where it flattens further out. Where it doesn't reach the phonons' energy, the parabola is fitted where it comes nearest to that, and is rough. In the coupling, a split-off band counts by its Boltzmann factor at 300 K, or is left out if it's over 0.04 eV away and flat in some direction. A polaron's mass is the conductivity mass times the factor that Feynman's whole solution gives for the ellipsoid that best fits its band.", "With so narrow a calculated gap, ε∞ and a light band's mass can be far off, and the polarons' values with them.", "The remaining notes are on the crystal's structure and ground state.", "Without spin–orbit coupling, a narrow gap in r²SCAN of a compound of Sb, Te, Hg or Tl can be too wide as well as too narrow."]}, "run_times": {"this_property": ["r²SCAN DFPT Γ-point phonons, permittivity and Born charges with their ground state (10 atoms, 120 k-points, further k-points of its own for the field's response): 90 s on 16 vCPUs (Intel Xeon).", "r²SCAN single point with band energies, 2 runs (10 atoms, 120 k-points): 8 s (bands at 197 k-points) and 13 s (bands at 105 k-points) on 16 vCPUs.", "r²SCAN single point with band energies, 6 runs (10 atoms, 120 k-points): from 8 s to 25 s (both of those: bands at 15 k-points) on 4 vCPUs, summing to 1.7 min.", "r²SCAN single point with band energies, 5 runs (10 atoms, 120 k-points): from 15 s to 30 s (both of those: bands at 15 k-points) on 4 vCPUs (Intel Xeon), summing to 2.1 min.", "Together these used 45 vCPU-minutes."]}}